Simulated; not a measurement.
{"formula": "TlAuUS3", "space_group": "Cmcm", "property": "Bader charges", "method": {"name": "r²SCAN+rVV10, with Bader's analysis of the density", "program": "our DFT code", "known_error": "In our tests on over 100 crystals, our DFT code's and VASP's mean charges of an element differed by 0.01 e in the median, and by about 0.3 e at most, in perchlorates, where our DFT code's match a calculation with all the electrons."}, "notes": ["Sites are numbered by element in the order of the structure's list, and are given only where an element's atoms differ by 0.05 e or more.", "A Bader charge is not an oxidation state: in a salt it's usually smaller, and in an alloy it also counts how the atoms share the space.", "Our own script averages the atoms' charges, and gives any maximum of the density on a bond between two like atoms of a non-metal or metalloid to those atoms.", "The values leave out spin–orbit coupling.", "The remaining notes are on the crystal's structure and ground state.", "A partly filled 5f shell has several states in r²SCAN, and a calculation can end in one that is up to 0.1 eV per atom above the lowest, with another gap and another ranking of the magnetic orders.", "The ground state's moments on uranium are the spins alone, without the orbital moments that spin–orbit coupling brings. The real moments on uranium, and their order, may be quite different, or they may vanish.", "r²SCAN puts the filled 5f levels of uranium too high and the empty ones too low, so the real gap may be much wider than r²SCAN's.", "With spin–orbit coupling a gap in r²SCAN+rVV10 is usually too narrow, so it needn't be nearer the real one than the gap without.", "r²SCAN+rVV10 can choose the wrong magnetic order, or give one to a crystal that really has none."], "caution": "The crystal's structure or ground state is in some doubt; see the notes after the results.", "structure": {"cell": {"a": 4.127, "b": 13.951, "c": 10.338}, "sites": [["Tl", "4c", 0, 0.2747, 0.25], ["Au", "4c", 0, 0.5978, 0.25], ["U", "4a", 0, 0, 0], ["S", "4c", 0, 0.9452, 0.25], ["S", "8f", 0, 0.372, 0.5268]], "relaxed_in": "r²SCAN+rVV10", "starting_structure": "a calculated one from the Alexandria database"}, "values": {"mean_charges_e": {"Tl": 0.65, "Au": 0.01, "U": 2.11, "S": -0.92}, "charges_of_unlike_sites_e": {"S1": -0.99, "S2": -0.89}, "mean_basin_volumes_Å3": {"Tl": 28.2, "Au": 22.8, "U": 19.4, "S": 26.1}}, "ground_state": {"method": "r²SCAN+rVV10", "program": "our DFT code", "energy_above_hull_meV_per_atom": 19, "magnetic_order": "antiferromagnetic"}, "repeats": [{"of": "Bader's analysis", "report": ["The program critic2 divided VASP's r²SCAN+rVV10 density of our DFT code's structure among the atoms by Bader's method.", "Against our DFT code on the same structure, VASP finds a gap on the k-mesh of 0.00 eV in place of 0.71.", "Bader charges, in e, as each element's mean: Tl +0.65, Au +0.01, U +2.09 and S −0.92.", "Where an element's atoms differ, their charges by site are: S1 −0.98 and S2 −0.89."]}], "notes_on_the_results": {"notes": ["The remaining notes are on the crystal's structure and ground state.", "In its magnetic order, a distortion strains the crystal by up to 0.4% and shifts atoms by up to 0.04 Å, which is averaged out in the structure that is given."]}, "run_times": {"this_property": ["Our DFT code, r²SCAN+rVV10 single point with Bader charges (24 atoms, 144 k-points, spin-polarised): 15 min on 16 vCPUs (Intel Xeon)."]}}